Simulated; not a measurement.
{"formula": "TiN", "space_group": "Fm-3m", "property": "the optical frequencies, with the atoms that move in each", "method": {"name": "lattice dynamics at Γ, starting from the crystal as relaxed in HSEsol", "program": "our DFT code", "run_in": "HSEsol", "as_run": ["Our DFT code calculated the vibrations at Γ from displacements in HSEsol, for the relaxed crystal. No second code here has checked a metal's vibrations in a hybrid."], "in_general": "The harmonic frequencies at the zone centre of the primitive cell are calculated in the ground state's own method and magnetic order, for a metal or an insulator. They leave out the longitudinal shift, anharmonicity and the rest of the zone, so they can't show that a crystal is stable. Against 15 or more crystals' measurements, r²SCAN's and HSE06's highest frequency was typically 2 or 3% off, more if soft. Our DFT code gives the force constants, or VASP the forces on displaced atoms, from which our own scripts take them. The scripts impose the crystal's symmetry and the acoustic sum rule, and find the modes."}, "caution": "Some of these results are doubtful; see the notes after them.", "structure": {"cell": {"a": 4.18}, "sites": [["Ti", "4a", 0, 0, 0], ["N", "4b", 0.5, 0.5, 0.5]], "relaxed_in": "HSEsol", "starting_structure": "a measured one from the Crystallography Open Database"}, "values": {"lowest_optical_vibration_at_Γ_in_cm⁻¹": 568, "highest_vibration_at_Γ_without_the_longitudinal_shift_in_cm⁻¹": 568}, "notes_on_the_results": {"notes": ["Our DFT code calculated the vibrations at Γ from displacements in HSEsol, for the relaxed crystal. No second code here has checked a metal's vibrations in a hybrid.", "Optical vibrations at Γ in cm⁻¹: 568 (×3). Its kinetic energy is 77% N and 23% Ti.", "Each element's frequency in cm⁻¹, if one of its atoms moved in every primitive cell, all in step, with the other atoms held, as a root mean square over sites and directions: Ti 270 and N 500. That leaves out the forces between an atom and its own copies, the nearest 3.0 Å away, so an atom that moved alone could be far faster. The root mean square of all the frequencies at Γ, with the three acoustic ones as zero, is 402 cm⁻¹."]}, "run_times": {"this_calculation": ["Our DFT code, HSEsol finite-difference Γ-point phonons with their ground state (2 atoms, 22×22×22 k-mesh): 88 s on 32 vCPUs (Intel Xeon).", "Our DFT code, r²SCAN single point with band energies (2 atoms, 13×13×13 k-mesh, bands at 332 k-points): 3 s on 4 vCPUs (Intel Xeon).", "Together these used 47 vCPU-minutes."]}}